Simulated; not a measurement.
{"formula": "Sr2LaMoO6", "space_group": "C2/m", "property": "altermagnetism and spin splitting", "method": {"name": "r²SCAN+U (U = 2.7 eV on Mo)", "program": "dft", "known_error": "Its classing of a given order agreed with a second analysis for all 137 antiferromagnets in our tests, so it is as sure as the calculated order and structure."}, "notes": ["In the calculated order, spins are opposed in half of the Mo–Mo pairs at 5.89 Å and in all at 5.99 Å. The real crystal's pattern can be another.", "The remaining notes are on the crystal's structure and ground state.", "The gap in r²SCAN+U may be too narrow, but a U on Mo or W can also open a gap in a crystal that is really a metal.", "r²SCAN+U can choose the wrong magnetic order, or give one to a crystal that really has none.", "A U can give moments to a compound with one d electron that really has none, as it does the metal SrVO₃, and VO₂, whose ions really pair."], "structure": {"cell": {"a": 10.136, "b": 5.989, "c": 6.01, "beta": 124.53}, "sites": [["Sr", "4i", 0.2452, 0, 0.7202], ["La", "2a", 0, 0, 0], ["Mo", "2d", 0, 0.5, 0.5], ["O", "4i", 0.285, 0, 0.1799], ["O", "8j", 0.0621, 0.2646, 0.3349]], "relaxed_in": "r²SCAN+U (U = 2.7 eV on Mo)", "starting_structure": "a calculated one from the Alexandria database"}, "values": {"is_altermagnet": false, "largest_spin_moment_within_a_sphere_μB": 0.53}, "ground_state": {"method": "r²SCAN+U", "program": "dft", "energy_above_hull_meV_per_atom": 56, "magnetic_order": "antiferromagnetic"}, "notes_on_the_results": {"notes": ["It isn't an altermagnet, since a translation takes one spin's atoms to the other's, which makes the two spins' bands the same at every k-point. None of the orders that were searched is one.", "The remaining notes are on the crystal's structure and ground state.", "Another structure of this formula, one built by analogy with a form of Sr₂GdMoO₆, in space group P2_1/c, lies 9 meV per atom below the crystal."]}}